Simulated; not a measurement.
{"formula": "TlSmP2Se6", "space_group": "P2_1", "property": "infrared spectrum", "method": {"name": "r²SCAN+rVV10, from the harmonic vibrations at Γ and the Born charges, with the response to a field in r²SCAN", "program": "our DFT code", "known_error": "In our tests of r²SCAN on 200 measured infrared and Raman lines of 41 crystals, half of the frequencies were within 1.6% and nine in ten within 7%, soft ones worst, but no intensity was compared with a measurement; none of those tests used our PAW files with 4f in the core."}, "notes": ["By symmetry, the optical modes are 29A + 28B, seen in both Raman and infrared spectra.", "Only a few kinds of bond are examined in naming a mode's motion, so it may also stretch others.", "The lines are at their harmonic, transverse frequencies. Stability away from Γ wasn't calculated. Intensities are areas, averaged over directions and for a mole of the formula as it's written. A relative one has the largest as 100. Brackets give the direction of the field that is absorbed. Only the main shares of the kinetic energy are given.", "The values leave out spin–orbit coupling.", "The remaining notes are on the crystal's structure and ground state.", "Sm is calculated as trivalent, with its 4f electrons held in the core, so their moment and levels are left out. Its PAW file is pslibrary's, regenerated with an added f projector that was set by agreement with VASP.", "Sm's empty 4f level may really lie below the conduction band, and narrow the gap.", "The gap in r²SCAN+rVV10 is typically 20 to 30% too narrow, by our tests.", "The ground state's values with spin–orbit coupling are our DFT code's without it, plus the changes that VASP finds in r²SCAN, since our DFT code can't add it with our PAW files that hold 4f electrons in the core."], "caution": "Some of these results are doubtful; see the notes after them.", "structure": {"cell": {"a": 6.797, "b": 7.61, "c": 10.147, "beta": 90.78}, "sites": [["Tl", "2a", 0.1865, 0, 0.4923], ["Sm", "2a", 0.2876, 0.7809, 0.9979], ["P", "2a", 0.1874, 0.2876, 0.8211], ["P", "2a", 0.3104, 0.5066, 0.6991], ["Se", "2a", 0.0889, 0.6926, 0.2617], ["Se", "2a", 0.0969, 0.7151, 0.7275], ["Se", "2a", 0.1347, 0.4085, 0.0168], ["Se", "2a", 0.3487, 0.411, 0.5035], ["Se", "2a", 0.4242, 0.0887, 0.8231], ["Se", "2a", 0.4275, 0.0887, 0.1805]], "relaxed_in": "r²SCAN+rVV10", "starting_structure": "a calculated one from the Materials Project"}, "values": {"infrared_active_lines": 57, "strongest_line_cm-1": 426, "its_intensity_km_per_mol": 308, "total_intensity_km_per_mol": 1785, "highest_polar_longitudinal_frequency_cm-1": 506, "lines": [{"frequency_cm-1": 34, "symmetry": "A (∥ b)", "relative_intensity": 0, "raman_active": true, "kinetic_energy": "Tl 76%, Se 20%"}, {"frequency_cm-1": 36, "symmetry": "B (⊥ b)", "relative_intensity": 2, "raman_active": true, "kinetic_energy": "Tl 65%, Se 24%"}, {"frequency_cm-1": 37, "symmetry": "A (∥ b)", "relative_intensity": 0, "raman_active": true, "kinetic_energy": "Tl 91%"}, {"frequency_cm-1": 42, "symmetry": "A (∥ b)", "relative_intensity": 2, "raman_active": true, "kinetic_energy": "Tl 74%"}, {"frequency_cm-1": 44, "symmetry": "B (⊥ b)", "relative_intensity": 0, "raman_active": true, "kinetic_energy": "Tl 87%"}, {"frequency_cm-1": 51, "symmetry": "B (⊥ b)", "relative_intensity": 9, "raman_active": true, "kinetic_energy": "Tl 71%, Se 23%"}, {"frequency_cm-1": 63, "symmetry": "A (∥ b)", "relative_intensity": 0, "raman_active": true, "kinetic_energy": "Se 77%", "motion": "turns P₂Se₆ groups"}, {"frequency_cm-1": 64, "symmetry": "B (⊥ b)", "relative_intensity": 5, "raman_active": true, "kinetic_energy": "Se 62%, Sm 28%"}, {"frequency_cm-1": 66, "symmetry": "A (∥ b)", "relative_intensity": 0, "raman_active": true, "kinetic_energy": "Se 65%, Sm 20%", "motion": "shifts P₂Se₆ groups"}, {"frequency_cm-1": 66, "symmetry": "B (⊥ b)", "relative_intensity": 7, "raman_active": true, "kinetic_energy": "Se 83%", "motion": "turns P₂Se₆ groups"}, {"frequency_cm-1": 73, "symmetry": "A (∥ b)", "relative_intensity": 2, "raman_active": true, "kinetic_energy": "Se 61%, Sm 31%"}, {"frequency_cm-1": 75, "symmetry": "A (∥ b)", "relative_intensity": 3, "raman_active": true, "kinetic_energy": "Se 74%"}, {"frequency_cm-1": 76, "symmetry": "B (⊥ b)", "relative_intensity": 6, "raman_active": true, "kinetic_energy": "Se 82%"}, {"frequency_cm-1": 82, "symmetry": "B (⊥ b)", "relative_intensity": 10, "raman_active": true, "kinetic_energy": "Se 87%"}, {"frequency_cm-1": 86, "symmetry": "A (∥ b)", "relative_intensity": 1, "raman_active": true, "kinetic_energy": "Se 81%"}, {"frequency_cm-1": 87, "symmetry": "A (∥ b)", "relative_intensity": 11, "raman_active": true, "kinetic_energy": "Se 59%, Sm 36%"}, {"frequency_cm-1": 89, "symmetry": "B (⊥ b)", "relative_intensity": 0, "raman_active": true, "kinetic_energy": "Se 61%, Sm 37%"}, {"frequency_cm-1": 91, "symmetry": "A (∥ b)", "relative_intensity": 2, "raman_active": true, "kinetic_energy": "Se 75%, Sm 20%"}, {"frequency_cm-1": 98, "symmetry": "B (⊥ b)", "relative_intensity": 3, "raman_active": true, "kinetic_energy": "Se 94%", "motion": "turns P₂Se₆ groups"}, {"frequency_cm-1": 98, "symmetry": "A (∥ b)", "relative_intensity": 0, "raman_active": true, "kinetic_energy": "Se 90%", "motion": "bends P₂Se₆ groups"}, {"frequency_cm-1": 101, "symmetry": "B (⊥ b)", "relative_intensity": 0, "raman_active": true, "kinetic_energy": "Se 92%", "motion": "bends P₂Se₆ groups"}, {"frequency_cm-1": 102, "symmetry": "A (∥ b)", "relative_intensity": 0, "raman_active": true, "kinetic_energy": "Se 87%"}, {"frequency_cm-1": 102, "symmetry": "B (⊥ b)", "relative_intensity": 6, "raman_active": true, "kinetic_energy": "Se 70%, Sm 27%", "motion": "bends P₂Se₆ groups"}, {"frequency_cm-1": 115, "symmetry": "A (∥ b)", "relative_intensity": 11, "raman_active": true, "kinetic_energy": "Se 66%, Sm 30%", "motion": "stretches Sm–Se"}, {"frequency_cm-1": 116, "symmetry": "B (⊥ b)", "relative_intensity": 8, "raman_active": true, "kinetic_energy": "Se 76%, Sm 18%", "motion": "stretches Sm–Se"}, {"frequency_cm-1": 119, "symmetry": "B (⊥ b)", "relative_intensity": 5, "raman_active": true, "kinetic_energy": "Se 73%, Sm 22%", "motion": "bends P₂Se₆ groups"}, {"frequency_cm-1": 119, "symmetry": "A (∥ b)", "relative_intensity": 4, "raman_active": true, "kinetic_energy": "Se 84%", "motion": "bends P₂Se₆ groups"}, {"frequency_cm-1": 125, "symmetry": "A (∥ b)", "relative_intensity": 0, "raman_active": true, "kinetic_energy": "Se 85%", "motion": "bends P₂Se₆ groups"}, {"frequency_cm-1": 126, "symmetry": "B (⊥ b)", "relative_intensity": 12, "raman_active": true, "kinetic_energy": "Se 59%, Sm 35%", "motion": "stretches Sm–Se"}, {"frequency_cm-1": 128, "symmetry": "A (∥ b)", "relative_intensity": 0, "raman_active": true, "kinetic_energy": "Se 74%, Sm 18%", "motion": "bends P₂Se₆ groups"}, {"frequency_cm-1": 132, "symmetry": "B (⊥ b)", "relative_intensity": 2, "raman_active": true, "kinetic_energy": "Se 89%", "motion": "bends P₂Se₆ groups"}, {"frequency_cm-1": 138, "symmetry": "A (∥ b)", "relative_intensity": 3, "raman_active": true, "kinetic_energy": "Se 90%", "motion": "bends P₂Se₆ groups"}, {"frequency_cm-1": 142, "symmetry": "B (⊥ b)", "relative_intensity": 20, "raman_active": true, "kinetic_energy": "Se 80%, Sm 16%", "motion": "bends P₂Se₆ groups"}, {"frequency_cm-1": 148, "symmetry": "A (∥ b)", "relative_intensity": 0, "raman_active": true, "kinetic_energy": "Se 95%", "motion": "bends P₂Se₆ groups"}, {"frequency_cm-1": 149, "symmetry": "A (∥ b)", "relative_intensity": 1, "raman_active": true, "kinetic_energy": "Se 85%", "motion": "bends P₂Se₆ groups"}, {"frequency_cm-1": 154, "symmetry": "B (⊥ b)", "relative_intensity": 6, "raman_active": true, "kinetic_energy": "Se 86%", "motion": "bends P₂Se₆ groups"}, {"frequency_cm-1": 157, "symmetry": "A (∥ b)", "relative_intensity": 3, "raman_active": true, "kinetic_energy": "Se 84%", "motion": "bends P₂Se₆ groups"}, {"frequency_cm-1": 159, "symmetry": "B (⊥ b)", "relative_intensity": 19, "raman_active": true, "kinetic_energy": "Se 88%", "motion": "bends P₂Se₆ groups"}, {"frequency_cm-1": 160, "symmetry": "B (⊥ b)", "relative_intensity": 9, "raman_active": true, "kinetic_energy": "Se 82%", "motion": "bends P₂Se₆ groups"}, {"frequency_cm-1": 167, "symmetry": "A (∥ b)", "relative_intensity": 0, "raman_active": true, "kinetic_energy": "Se 86%", "motion": "bends P₂Se₆ groups"}, {"frequency_cm-1": 168, "symmetry": "B (⊥ b)", "relative_intensity": 6, "raman_active": true, "kinetic_energy": "Se 84%", "motion": "bends P₂Se₆ groups"}, {"frequency_cm-1": 181, "symmetry": "B (⊥ b)", "relative_intensity": 10, "raman_active": true, "kinetic_energy": "Se 77%, P 21%", "motion": "bends P₂Se₆ groups"}, {"frequency_cm-1": 185, "symmetry": "A (∥ b)", "relative_intensity": 17, "raman_active": true, "kinetic_energy": "Se 77%, P 16%", "motion": "bends P₂Se₆ groups"}, {"frequency_cm-1": 220, "symmetry": "B (⊥ b)", "relative_intensity": 2, "raman_active": true, "kinetic_energy": "Se 96%"}, {"frequency_cm-1": 222, "symmetry": "A (∥ b)", "relative_intensity": 2, "raman_active": true, "kinetic_energy": "Se 96%"}, {"frequency_cm-1": 293, "symmetry": "A (∥ b)", "relative_intensity": 23, "raman_active": true, "kinetic_energy": "P 59%, Se 40%", "motion": "stretches P–Se symmetrically"}, {"frequency_cm-1": 293, "symmetry": "B (⊥ b)", "relative_intensity": 14, "raman_active": true, "kinetic_energy": "P 56%, Se 44%", "motion": "stretches P–Se symmetrically"}, {"frequency_cm-1": 426, "symmetry": "B (⊥ b)", "relative_intensity": 100, "raman_active": true, "kinetic_energy": "P 83%, Se 17%", "motion": "stretches P–Se antisymmetrically"}, {"frequency_cm-1": 431, "symmetry": "A (∥ b)", "relative_intensity": 7, "raman_active": true, "kinetic_energy": "P 84%, Se 16%", "motion": "stretches P–Se antisymmetrically"}, {"frequency_cm-1": 433, "symmetry": "A (∥ b)", "relative_intensity": 31, "raman_active": true, "kinetic_energy": "P 82%, Se 17%", "motion": "stretches P–Se antisymmetrically"}, {"frequency_cm-1": 440, "symmetry": "B (⊥ b)", "relative_intensity": 26, "raman_active": true, "kinetic_energy": "P 84%, Se 16%", "motion": "stretches P–Se antisymmetrically"}, {"frequency_cm-1": 450, "symmetry": "B (⊥ b)", "relative_intensity": 9, "raman_active": true, "kinetic_energy": "P 86%", "motion": "stretches P–Se antisymmetrically"}, {"frequency_cm-1": 452, "symmetry": "A (∥ b)", "relative_intensity": 5, "raman_active": true, "kinetic_energy": "P 87%", "motion": "stretches P–Se antisymmetrically"}, {"frequency_cm-1": 471, "symmetry": "A (∥ b)", "relative_intensity": 2, "raman_active": true, "kinetic_energy": "P 89%", "motion": "stretches P–Se antisymmetrically"}, {"frequency_cm-1": 475, "symmetry": "B (⊥ b)", "relative_intensity": 33, "raman_active": true, "kinetic_energy": "P 90%", "motion": "stretches P–Se"}, {"frequency_cm-1": 499, "symmetry": "B (⊥ b)", "relative_intensity": 83, "raman_active": true, "kinetic_energy": "P 85%, Se 15%", "motion": "stretches P–Se antisymmetrically"}, {"frequency_cm-1": 503, "symmetry": "A (∥ b)", "relative_intensity": 32, "raman_active": true, "kinetic_energy": "P 85%, Se 15%", "motion": "stretches P–Se antisymmetrically"}]}, "ground_state": {"method": "r²SCAN+rVV10", "program": "our DFT code", "energy_above_hull_meV_per_atom": 0, "magnetic_order_without_4f_moments": "none"}, "notes_on_the_results": {"notes": ["The second strongest line, at 499 cm⁻¹, is 83% as strong as the strongest, so a small error could make them change places.", "The Born charges, as means over directions and each element's atoms, are 2.15 for Tl, 3.61 for Sm, 1.87 for P and −1.59 for Se. A line's dipole needn't follow from the mean Born charges, since their principal values run from 2.93 to 4.23 for Sm, from 0.78 to 3.20 for P and from −2.73 to −0.75 for Se."]}, "run_times": {"this_property": ["Our DFT code, r²SCAN+rVV10 finite-difference Γ-point phonons with their ground state (20 atoms, 36 k-points): 86 min on 16 vCPUs (Intel Xeon).", "Our DFT code, r²SCAN DFPT permittivity and Born charges with their ground state (20 atoms, 36 k-points, 4×4×4 k-mesh for the field's response in a reduced basis): 6.9 min on 16 vCPUs (Intel Xeon).", "Together these used 25 vCPU-hours."]}}